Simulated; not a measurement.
{"formula": "C12H32Br2CuO10", "space_group": "P-1", "property": "relaxed structure and formation energy", "method": {"name": "r²SCAN+rVV10", "program": "dft", "known_error": "On molecular and organic crystals with hydrogen in our tests, none with a Hubbard U, it put 14 formation energies 0.1 eV per atom below their measured enthalpies, and made volumes 5% too small, on average. Its competing phases and elements may have used any of our builds. Put on one zero, their energies agreed within 0.13 meV per atom in nine of ten, but about one magnetic run in fifty ended in another state."}, "notes": ["The hull is built from a list of measured and predicted phases of these elements, in the same method. Most of those were relaxed by a learned potential and then loosely by DFT, which in a few left the potential's cell as it was.", "In our tests the cohesive energies of 22 transition metals missed by 0.4 eV per atom on average, and a compound carries its elements' errors in proportion.", "The formation energy leaves out zero-point energy, which matters with so much hydrogen.", "The cohesive energy is relative to free atoms, and not to free molecules.", "An organic compound can lie far above the hull and still keep, since its bonds change only over high barriers.", "The groups are judged by their atoms' distances, and leave out bonds to metals.", "A label such as H1 counts that element's sites, in the structure's order.", "Our list of phases has no other structure of this formula, so none was compared.", "r²SCAN binds monovalent Cu in oxides too weakly against divalent Cu and the metal, by about 0.1 eV for each Cu atom in our test against measurement. So it makes Cu₂O unstable against CuO and Cu, though the real one is stable. r²SCAN binds monovalent Cu in halides too weakly against divalent Cu and the metal, by 0.3 to 0.5 eV for each Cu atom in our tests against measurement. So it makes the real CuCl, CuBr and CuI unstable, and halides with less Cu too stable.", "Without a U, the gap in r²SCAN+rVV10 of a compound with moments on an open d shell can be several times too narrow.", "r²SCAN+rVV10 can choose the wrong magnetic order, or give one to a crystal that really has none."], "caution": "Some of these results are doubtful; see the notes after them.", "values": {"formation_energy_eV_per_atom": -0.497, "energy_above_hull_meV_per_atom": 163, "cohesive_energy_eV_per_atom": 4.06, "band_gap_eV": 1.43, "gap_is_direct": false, "least_direct_gap_eV": 1.88, "density_g_per_cm3": 1.84, "volume_Å3_per_atom": 8.87, "magnetic_order": "ferromagnetic", "kind_of_order_is_decided_in_this_method": false, "net_moment_μB_per_formula_unit": 1.0, "covalent_groups_of_non_metals_per_formula_unit": {"C12H24O6": 1, "H2O": 4}, "dimensions_of_bonding": 0, "is_polar": false, "nearest_neighbours_Å": {"H–O": 0.97, "H–C": 1.1, "C–O": 1.42, "Cu–O": 1.92, "Cu–Br": 2.39}, "neighbours": {"Cu": "2 O at 1.92 Å (180° apart) and 2 Br at 2.39 Å [CuO₂Br₂ square]", "H1, H2, H3, H4, H6, H8, H9, H11, H12, H14, H15 and H16": "1 C at 1.10 Å", "H5 and H7": "1 O at 0.99 to 1.00 Å, facing 1 O at 1.61 to 1.66 Å (O–H···O 167 to 169°)", "H10 and H13": "1 O at 0.97 to 0.98 Å, facing 1 O at 1.83 to 1.95 Å (O–H···O 168 to 176°)", "C1, C2, C3, C4, C5 and C6": "2 H at 1.10 Å (108 to 109° apart), 1 O at 1.42 to 1.43 Å and 1 C at 1.50 Å (O–C–C 108 to 110°)", "O1": "2 H at 0.99 and 1.00 Å (107° apart) and 1 Cu at 1.92 Å", "O2, O4 and O5": "2 C at 1.42 to 1.43 Å (112 to 113° apart)", "O3": "2 H at 0.97 and 0.98 Å (105° apart)", "Br": "1 Cu at 2.39 Å"}, "lowest_mixture_of_other_formulas": [{"formula": "(H3O)Br·3H2O", "space_group": "P2_1", "share_of_atoms": 0.491, "formation_energy_eV_per_atom": -0.999, "structure_is_from": "the Materials Project"}, {"formula": "CH4", "space_group": "I-43m", "share_of_atoms": 0.219, "formation_energy_eV_per_atom": -0.258, "structure_is_from": "the Materials Project"}, {"formula": "C", "share_of_atoms": 0.167}, {"formula": "H2O", "space_group": "R-3", "share_of_atoms": 0.105, "formation_energy_eV_per_atom": -1.067, "structure_is_from": "the Materials Project"}, {"formula": "Cu", "share_of_atoms": 0.018}], "energy_above_that_mixture_meV_per_atom": 163}, "structure": {"cell": {"a": 7.113, "b": 8.261, "c": 9.855, "alpha": 73.8, "beta": 68.43, "gamma": 73.18}, "sites": [["Cu", "1a", 0, 0, 0], ["H", "2i", 0.0526, 0.9107, 0.4188], ["H", "2i", 0.0692, 0.736, 0.6642], ["H", "2i", 0.1821, 0.735, 0.326], ["H", "2i", 0.1642, 0.5588, 0.5704], ["H", "2i", 0.1957, 0.0648, 0.7139], ["H", "2i", 0.2545, 0.9881, 0.1486], ["H", "2i", 0.2325, 0.8623, 0.7825], ["H", "2i", 0.2696, 0.2876, 0.0999], ["H", "2i", 0.28, 0.4242, 0.295], ["H", "2i", 0.3154, 0.1387, 0.4711], ["H", "2i", 0.2776, 0.4852, 0.7918], ["H", "2i", 0.4874, 0.8843, 0.1941], ["H", "2i", 0.4352, 0.1968, 0.5451], ["H", "2i", 0.4588, 0.4804, 0.1171], ["H", "2i", 0.5325, 0.1794, 0.0788], ["H", "2i", 0.4925, 0.4889, 0.6253], ["C", "2i", 0.2055, 0.8368, 0.3663], ["C", "2i", 0.2095, 0.657, 0.6008], ["C", "2i", 0.326, 0.952, 0.2372], ["C", "2i", 0.3871, 0.2341, 0.1573], ["C", "2i", 0.3548, 0.5681, 0.6904], ["C", "2i", 0.4206, 0.3737, 0.2106], ["O", "2i", 0.1354, 0.9737, 0.7972], ["O", "2i", 0.3211, 0.103, 0.2822], ["O", "2i", 0.298, 0.1819, 0.5582], ["O", "2i", 0.3162, 0.7637, 0.4709], ["O", "2i", 0.4156, 0.6963, 0.7267], ["Br", "2i", 0.0387, 0.6937, 0.0739]], "relaxed_in": "r²SCAN+rVV10", "before_relaxation": {"source": "a measured one from the Crystallography Open Database", "space_group": "P-1", "cell": {"a": 7.442, "b": 8.172, "c": 10.151, "alpha": 75.22, "beta": 69.47, "gamma": 78.51}, "sites": [["Cu", "1a", 0, 0, 0], ["H", "2i", 0.0709, 0.8637, 0.4696], ["H", "2i", 0.1206, 0.6968, 0.6901], ["H", "2i", 0.1466, 0.7052, 0.3955], ["H", "2i", 0.1834, 0.5378, 0.6166], ["H", "2i", 0.192, 0.061, 0.7455], ["H", "2i", 0.2107, 0.9322, 0.2125], ["H", "2i", 0.2229, 0.8756, 0.7979], ["H", "2i", 0.2613, 0.23, 0.1319], ["H", "2i", 0.2957, 0.3896, 0.282], ["H", "2i", 0.309, 0.133, 0.511], ["H", "2i", 0.3196, 0.4881, 0.7951], ["H", "2i", 0.4119, 0.857, 0.2348], ["H", "2i", 0.436, 0.188, 0.54], ["H", "2i", 0.4376, 0.4336, 0.1245], ["H", "2i", 0.4763, 0.1465, 0.1097], ["H", "2i", 0.4851, 0.5053, 0.6465], ["C", "2i", 0.1858, 0.8, 0.4157], ["C", "2i", 0.2298, 0.632, 0.632], ["C", "2i", 0.2841, 0.9122, 0.2787], ["C", "2i", 0.3622, 0.1951, 0.1768], ["C", "2i", 0.3741, 0.5667, 0.7063], ["C", "2i", 0.4069, 0.3448, 0.2103], ["O", "2i", 0.1698, 0.9741, 0.8133], ["O", "2i", 0.2996, 0.0692, 0.3059], ["O", "2i", 0.3072, 0.1708, 0.5637], ["O", "2i", 0.3148, 0.7374, 0.4986], ["O", "2i", 0.4337, 0.7051, 0.737], ["Br", "2i", 0.0533, 0.7012, 0.0803]]}}, "measured": ["The calculation began from the structure of COD 2226560 (Wang, Acta Crystallographica E, 2010, doi:10.1107/S1600536810023500)."], "notes_on_the_results": {"notes": ["DFT reaches this structure both by itself and after a learned potential has taken the relaxation's first steps. No distortion of lower symmetry was looked for, except any that an order of spins or orbitals brings, so the crystal may be unstable against one.", "Another state ties with parallel spins, which are shown by convention.", "The crystal's relaxation moved far from the starting structure.", "Its volume ends 9% smaller than in the measured structure from which it began. The calculation leaves out thermal and zero-point expansion.", "The strongest bonds, judged by their lengths, form separate C₁₂H₂₄O₆, CuO₂H₄Br₂ and H₂O groups, and the shortest contact between those is H–O at 1.61 Å. Between atoms other than H it is O–O at 2.59 Å.", "The formation energy is relative to fcc Cu, H₂ molecules, graphite, O₂ molecules and solid Br₂.", "The magnetic order is undecided, since the lowest states are too close to rank with confidence. The spins lie 7.1 Å or more apart and hardly couple, so they would be paramagnetic at all but the lowest temperatures.", "The gap depends on the order: in r²SCAN+rVV10 and on the same k-points, another state, with opposed spins and no net moment, has a gap that is 0.11 eV wider.", "The band gap runs from the top of the valence bands at the zone-boundary point k = (0, 0.5, 0) in the majority spin to the bottom of the conduction bands at Γ in the other. The least direct gap within one spin lies at the zone-boundary point k = (0.5, 0, 0). Here k is in the reciprocal axes of the conventional cell."]}, "run_times": {"relaxation_and_ground_state": ["The learned potential PET-MAD, first guess at the structure, which DFT may not use (57 atoms): 20 s on 4 vCPUs (Intel Xeon).", "r²SCAN+rVV10 single point, 21 runs: from 11 s (57 atoms, 24 k-points, light settings) to 61 s (114 atoms, 30 k-points, spin-polarised, light settings) on 16 vCPUs (Intel Xeon), summing to 9.8 min.", "r²SCAN+rVV10 relaxation, 9 runs (spin-polarised): from 14 s (57 atoms, 12 k-points, 2 steps) to 3.3 min (114 atoms, 12 k-points, 18 steps) on 16 vCPUs (Intel Xeon), summing to 12 min.", "r²SCAN+rVV10 single point with band energies, 2 runs (57 atoms, 96 k-points, spin-polarised): 60 s (bands at 37 k-points) and 74 s (bands at 92 k-points) on 16 vCPUs (Intel Xeon).", "Together these used 6.3 vCPU-hours."]}}